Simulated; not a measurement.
{"formula": "Ba3Y2WO9", "space_group": "P-3m1", "property": "electronic permittivity and Born charges", "method": {"name": "HSE06 perturbation theory, with the ions held, on the structure from r²SCAN", "program": "dft", "known_error": "In our tests of HSE06 on 19 crystals without moments, the electronic permittivity was typically 2% from the measured one, and at worst 35% too low."}, "notes": ["The indices and the reflectance, at normal incidence, hold well below the gap and above the vibrations, and the polarisability is by Clausius and Mossotti's relation. A single permittivity is a mean over directions, and the single index and the reflectance follow from the mean electronic permittivity. The principal indices are listed lowest first, and the birefringence is their spread.", "Tensors have x along a and y in the plane of a and b, and a Born tensor is that of the atom at its site's listed position, with a row for each direction of the field. An element's sites are numbered in the structure's order.", "The values leave out spin–orbit coupling.", "The remaining notes are on the crystal's structure and ground state.", "The gap in r²SCAN is typically 20 to 30% too narrow, by our tests."], "caution": "Some of these results are doubtful; see the notes after them.", "values": {"electronic_permittivity": 4.06, "refractive_index": 2.02, "principal_refractive_indices": [2.014, 2.014, 2.019], "birefringence": 0.004, "reflectance_below_the_gap": 0.113, "electronic_polarisability_Å3_per_formula_unit": 28.1, "electronic_permittivity_tensor": [[4.06, 0, 0], [0, 4.06, 0], [0, 0, 4.08]], "born_charges_e": [{"site": "Ba1", "mean": 2.72, "tensor": [[2.56, 0, 0], [0, 2.56, 0], [0, 0, 3.05]]}, {"site": "Ba2", "mean": 2.74, "tensor": [[2.79, 0, 0], [0, 2.79, 0], [0, 0, 2.64]]}, {"site": "Y", "mean": 4.36, "tensor": [[4.37, 0, 0], [0, 4.37, 0], [0, 0, 4.32]]}, {"site": "W", "mean": 7.56, "tensor": [[7.58, 0, 0], [0, 7.58, 0], [0, 0, 7.5]]}, {"site": "O1", "mean": -2.7, "tensor": [[-2.12, 0, 0], [0, -3.22, -0.62], [0, -0.71, -2.75]]}, {"site": "O2", "mean": -2.73, "tensor": [[-3.23, 0.85, -1.2], [0.85, -2.25, 0.7], [-1.2, 0.69, -2.7]]}]}, "structure": {"cell": {"a": 6.041, "c": 7.373}, "sites": [["Ba", "1a", 0, 0, 0], ["Ba", "2d", "1/3", "2/3", 0.3137], ["Y", "2d", "1/3", "2/3", 0.8285], ["W", "1b", 0, 0, 0.5], ["O", "3e", 0.5, 0, 0], ["O", "6i", 0.1511, 0.8489, 0.6496]], "relaxed_in": "r²SCAN", "starting_structure": "a guess, made by putting other elements into another crystal's structure, and relaxing or resizing it with learned potentials"}, "ground_state": {"method": "r²SCAN", "program": "dft", "energy_above_hull_meV_per_atom": 0, "magnetic_order": "none"}, "notes_on_the_results": {"notes": ["The structure's stability wasn't tested in HSE06. In r²SCAN a vibration at Γ is imaginary, at 88i cm⁻¹."]}, "run_times": {"this_property": ["HSE06 single point (15 atoms, 18 k-points): 9 s on 16 vCPUs (AMD EPYC).", "HSE06 DFPT permittivity and Born charges with their ground state (15 atoms, 18 k-points, further k-points of its own for the field's response): 50 s on 16 vCPUs (AMD EPYC).", "Together these used 16 vCPU-minutes."]}}